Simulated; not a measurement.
{"film": "RuSi", "face": "CsCl-type RuSi(110)", "precursor": "Ru(acac)2(CO)2", "co_reactants": ["SiH4", "H2"], "abbreviations": {"Hacac": "acetylacetone (enol), C5H8O2", "acac": "acetylacetonate, C5H7O2"}, "about": "A calculated cycle of thermal atomic layer deposition (ALD), in growth on one face of the film itself, so it says nothing of nucleation on another material. Its values are calculated, and use a measurement only where they say so. The precursor and the process may never have been tried, and volatility wasn't calculated. * marks an adsorbed species, (g) a gas and (s) a solid. Formulas show which atoms are joined, and no multiple bonds.", "caveat": "In rev-vdW-DF2's tests of this slab with Cl, CO and an adatom, a finer k-mesh than the energies' moved an energy of adsorption by up to 0.03 eV (1.5%), a wider cell (where the site was the same) by 0.02 eV (1.1%), and more held layers by 0.04 eV (2.2%), where the percentages are of those energies' mean size. The film is taken to be this form of the crystal, though it may grow in another, or be amorphous.", "series": ["Thermal ALD on CsCl-type RuSi(110) with SiH4 and then H2, in which the metal's precursor changes", "Thermal ALD on CsCl-type RuSi(110) from Ru(acac)2(CO)2, in which the co-reactant changes", "Thermal ALD from Ru(acac)2(CO)2 and SiH4 and then H2, in which the film or its face changes"], "conditions": "Ru(acac)2(CO)2 at 10 Pa for 2 s, then SiH4 at 100 Pa for 10 s, then H2 at 100 Pa for 10 s, each followed by 5 s in vacuum.", "method": {"slab": "The slab was cut from the crystal at rev-vdW-DF2's lattice (a = 2.931 Å), and is 6.3 Å thick, with its lowest 50% of atoms held and Ru and Si outermost. In rev-vdW-DF2 it had the lowest surface energy of 8 endings of 5 low-index faces that aren't polar, each in its smallest cell, at chemical potentials midway between those of the film's equilibria with its two neighbouring solids.", "dft": "Plane-wave PAW DFT in our DFT code. Each adsorbed fragment and each step was calculated alone on a slab about 11 to 14 Å wide. Learned potentials proposed poses and paths, and rev-vdW-DF2 gave the structures and the adsorbates' harmonic vibrations. r²SCAN+rVV10, optB88-vdW and RPBE are single points on those. optB88-vdW is close kin to rev-vdW-DF2, so their agreement shows little. RPBE has no dispersion, and can leave a molecule unbound on those structures, which acts as a false barrier to its landing, so its kinetics means little for bulky precursors.", "network": "The steps were listed by rule: the loss of each ligand, the scissions of small fragments, chosen transfers of H and of ligands, and the ways to volatile products. A step outside that list may be faster. A metal complex or silane that any of our cycles doses is taken only in the pose in which it lands, even where a step makes it on the face. Some have a form that is lower by 0.2 to about 2 eV, so such a step can be far too slow. A larger ligand breaks down only by the one or two routes that a rough search with the learned potential PET-MAD found easiest, and takes H in one order. That choice matters: for one Ru precursor, adding other cycles' carbon fragments cut the growth 7 to 600 times, and the precursor's own deposition thousands of times.", "rates": "Harmonic transition-state theory, on the adsorbates' own modes less a saddle's lowest, with those under 50 cm⁻¹ raised to that, and ideal gases with their full entropy. There's no tunnelling, and equivalent paths count once. Diffusion and a molecule's landing in its adsorbed state are assumed to have no barrier. An atom joins or leaves a solid, with no barrier, as a bare adatom. On a flat face a lone one usually lies well above the solid, so the last ligand may leave more easily at a real step or island. A metal atom can also do so with one of the face's O, as at a kink, and in a further run with one halogen. Either can give etching, which may or may not be real. Where DFT's layers of a compound film's own elements, or of Al or Zn, gather into islands, atoms also pass straight between those and the solids, which can speed etching as well as growth, though a step's values are a lone adatom's. Other atoms first have to leave theirs.", "simulation": "Our own mean-field rate equations, with 15 sites a nm² and nothing fitted to measurements, ran from the clean face for up to 100 cycles. Residues can go on building up for thousands, so even a growth that isn't marked as still changing may later fall, or stop. By-products never return, one with a metal, Si or B but no C or H leaves no faster than its vapour pressure in that functional allows (where it isn't also a reactant, and the calculated solids and 100 Pa of O2 can make it up; RPBE's is often many powers of ten above the others', and can give false etching), and the face keeps its structure. In a cycle, residues stay on top and block the face, and a solid that their chemical potentials favour is only noted. The precursor was also run by itself, on the steps that all its cycles on this face share, and once more with its metal's carbides, nitrides, oxides and phosphides free to grow and one atomic layer of the film within reach. Any carbon of its own can also become graphite, with no barrier, in a third such run, and in no other. In those three its own O, and its N except on a nitride, are crowded as its other fragments are. No other solid has a surface of its own, so the model can miss the growth of an oxide that ends a real window. The cycles ended sooner only where they repeated exactly, or were very slow to integrate. Any others are marked as still changing if their deposit varied by over 5% plus 0.005 atoms a nm² in the last 30, unless they swing. A swing's mean can depend on the time steps. The metal and each calculated compound of the film's two elements can grow, with no barrier to nucleation or to mixing, though a bare metal atom reaches a compound only through its pure solid, and one atomic layer of the earlier film can react in each cycle, or in the whole of a reactant's run by itself. Many windows rest on that depth. Si or B that nothing takes up stays adsorbed, so its dose limits itself by assumption. Bare foreign adatoms that are under 1e-20 a site name no solid, unless the face also holds islands of them, or bare carbon chains.", "crowding": "A fragment's binding weakens as in DFT's layers of it, or of one with the same two or more atoms other than H, and steeply beyond the densest, which a small cell can make too sharp for a large ligand. Any other, and NH3, is raised by the layer's spreading pressure times its van der Waals footprint, and if it's volatile by at most its binding. Any attraction in DFT's layers is left out, unless single atoms gather into islands. A gas with a calculated vapour pressure counts as volatile above 1e-4 Pa, a sharp switch that can itself start or stop the growth. Only this cycle's own layers lend their curves, so another cycle on this face may crowd the same fragment differently. A molecule that may lie on top of the layer takes almost no room, so one that evaporates slowly can pile up past a layer. A metal complex's saddle is raised as its reactants are, and any other by the mean of its two sides. There are no hydrogen bonds between unlike species, so NH3 and H2O are hindered too much. In 5678 of our rev-vdW-DF2 calculations of a fragment or a saddle in a layer of another, made after this rule was chosen, the mean rise was 0.52 eV, and 0.80 eV by this rule, whose mean error was 0.50 eV (77% of the rises' mean size). 40% of those layers were of O, CO, Cl or F, and 75% on pure metals. A full layer can jam, since a step's products need their whole size in it, which can give a false lack of growth. Growth can be very sensitive to those sizes: making one residue 7% smaller cut one cycle's a hundredfold, and giving fragments that differ only in H their own sizes, in place of one, moved some onsets by over 200 K, in several functionals alike. The model also assumes that H crowds only H, that bare metal atoms crowd only each other, that a co-reactant's own O, N, halogen, Si, B, Al or Zn species crowd only each other (but for O beside a halide or oxide precursor), and that all the rest crowd each other. In DFT's layers those groups do crowd each other. The assumption stands in for a real layer's defects and for reactions on top of it, so the groups' amounts can add up to more than a real face holds. One further run has a single group. Where a layer was calculated in two cells, and its lone fragment binds more strongly in the wider one than in the narrower, that gain is left out, as is any smaller repulsion."}, "checks_against_measurements": ["This model missed our pass mark against published processes (70% of each outcome right, and temperatures within 50 K, better than guessing their median and 75% in order). So did an earlier version, whose cases guided its changes. It ran at its own doses, on flat faces, and is fitted to no case, but wasn't built blind to any. Growth counted, self-limited or not, at any temperature that the paper tried, unless one foreign solid stayed favoured. The figures are rev-vdW-DF2's. Its new cases are too few for a pass. Of 6 processes that grew the metal, it grew it in 3, but all of those are just old cases with one more dose. In 6 that grew an oxide or a nitride, it grew no metal, but nothing else either. For 7 precursors, its temperatures of decomposition were a mean 219 K from the published ones (42% of the absolute temperature; +162 K with its sign), or 120 K (23%; +40 K) if their carbon can become graphite, against 85 K for guessing their median. Many of the published ones are only upper bounds, and one is disputed. On the old cases, which are no test of the changes, it grew the metal in 19 of the 24 that did (RPBE in 4, and rev-vdW-DF2 in 2 if every adsorbate crowds every other), and wrongly in 3 of the 11 that didn't. It was off by 78 K (16%; +58 K) in 18 lowest reported temperatures of growth, against 47 K for guessing, and by 267 K (50%; +255 K) in 8 of decomposition, or 126 K (24%; +37 K) with graphite, against 86 K. Temperatures outside 50 to 650 °C count as those ends, and without graphite 9 of the 15 precursors didn't decompose below 650 °C. Most of the processes that grew the metal burn the ligands of Ru, Rh or Ir, and none confirms the model's growth from a chloride, or of a silicide or an aluminide.", "Against the tabulated enthalpies of 26 whole reactions of 12 precursors (halides, carbonyls and RuO₄), for each molecule of precursor, the mean absolute error was 1.57 eV (47% of the mean size) in rev-vdW-DF2, 1.59 (47%) in r²SCAN+rVV10, 1.94 (57%) in optB88-vdW and 1.76 (52%) in RPBE. Every one was too far uphill in every method, so the methods' spread doesn't show this error. VASP repeated three of them in all but RPBE, and was a further 0.05 to 0.36 eV uphill (2% to 13% of the error). In rev-vdW-DF2, 93 differences between them of over 0.3 eV (5.1 on average) were 15% off, and 95% had the right sign. So rev-vdW-DF2 missed our pass mark (0.5 eV and 15%). For 3 that burn two precursors' ligands, the mean absolute error was 5.53 eV (8.9% of the mean size) in rev-vdW-DF2, 4.46 (7.1%) in r²SCAN+rVV10, 5.67 (9.1%) in optB88-vdW and 4.88 (7.8%) in RPBE. So rev-vdW-DF2 missed our pass mark (the same).", "Against 15 barriers of small molecules on Ru, Rh, Ir and NiAl, derived from measurements (three are those of functionals that match molecular beams, one of them RPBE), the mean absolute error was 0.41 eV (46% of the mean size) in rev-vdW-DF2, 0.50 (55%) in r²SCAN+rVV10, 0.35 (39%) in optB88-vdW and 0.16 (18%) in RPBE. On average rev-vdW-DF2 put the 7 from the gas 0.56 eV (77%) too low, the 5 splittings on the surface 0.29 eV (31%) too low and the 3 recombinations 0.28 eV (22%) too high. In rev-vdW-DF2, 29 differences between them of over 0.2 eV (0.87 on average) were 58% off, and 86% had the right sign. So rev-vdW-DF2 missed our pass mark (0.2 eV and 25%, with differences under 50% off and 85% right in sign). RPBE met it. Trends between faces are barely tested. No measured case had a halogen, a precursor or a large ligand, or was on Mo or a silicide.", "Against 9 binding energies of H, O and small molecules on Ru, Rh and Ir, derived from measurements, the mean absolute error was 0.33 eV (29% of the mean size) in rev-vdW-DF2, 0.49 (43%) in r²SCAN+rVV10, 0.33 (29%) in optB88-vdW and 0.29 (25%) in RPBE. In rev-vdW-DF2, all of them were too strong. RPBE's error is mostly that of NH₃ and two alkanes, which it binds too weakly or not at all. In rev-vdW-DF2, 7 differences between them of over 0.2 eV (0.61 on average) were 25% off, and 100% had the right sign. So rev-vdW-DF2 missed our pass mark (0.2 eV and 25%, with differences under 50% off and 85% right in sign). Trends between faces are barely tested. No measured case had a halogen, a precursor or a large ligand, or was on Mo or a compound."], "this_network": {"fragments": 73, "steps": {"with a saddle": 103, "with no saddle on their lowest proposed path": 1, "with an estimated top": 2, "left out for want of a value": 1}, "layers": 15, "left_out": ["Ru(acac)2(CO)2* + H* → Ru(acac)(CO)2* + Hacac*"]}, "how_steps_are_given": "Each functional's list is the reaction energy and the barrier (electronic, in eV), and log10 of the rate constant per second at 200, 300 and 400 °C. All are for the bare face, and count from reactants that lie apart, so crowding changes them. A rate is the constant times each reactant's coverage, and a landing's is for one site at its dose's pressure. The bonds and the prefactor are rev-vdW-DF2's, and the prefactor goes with the electronic barrier at 300 °C. The lists of fastest steps rank only scissions, chosen transfers and desorption, and not additions or most other reverse steps, which may be faster.", "cycle": {"simulation": "rev-vdW-DF2's at 350 °C", "outcome": "self-limited growth, off the film's composition, with solid SiO2 favoured", "its last cycle's balance for each Ru atom, to two figures, without traces but with side reactions, which an endless supply of gas can make huge": "Ru(acac)2(CO)2(g) + 3.9 H2(g) + 1.5 SiH4(g) → 0.5 Ru2Si3(s) + 0.12 CH3CHO(g) + 4.7 C2H4(g) + 0.065 C2H2(g) + 2 CO(g) + 0.097 CH4(g) + 3.8 H2O(g)", "route": "One closed route along that cycle's net flows, for one unit of Ru2Si3. Others run beside it, so its net reaction needn't be the balance.", "net": {"reaction": "2 Ru(acac)2(CO)2(g) + 8 H2(g) + 3 SiH4(g) → Ru2Si3(s) + 10 C2H4(g) + 4 CO(g) + 8 H2O(g)", "electronic energy, and free energy at 200, 300 and 400 °C with each gas at 1 bar, in eV": {"rev-vdW-DF2": [2.13, -4.32, -5.91, -7.45], "r²SCAN+rVV10": [2.36, -4.08, -5.67, -7.21], "optB88-vdW": [3.0, -3.44, -5.03, -6.57], "RPBE": [-0.78, -7.22, -8.81, -10.35]}, "agreement": "The functionals agree on the sign at 300 °C, where they differ by up to 3.78 eV, or 59% of its mean size.", "by_other_methods": {"about": "Enthalpy at 298 K, partly from measurement. The gases and the solid's free atoms are in each method, in Gaussians, with rev-vdW-DF2's vibrations. The atoms condense by their elements' measured enthalpies of sublimation (CRC Handbook, 2000), and a compound forms from its elements in rev-vdW-DF2. It has no spin–orbit coupling, whose lowering of a heavy atom would put deposition further downhill. No rate or simulation uses it. Against the tabulated enthalpies of 12 reductions of gaseous halides and oxides by H₂, the mean absolute error was 0.46 eV (20% of the mean size) in ωB97M-V, 0.55 (23%) in ωB97M(2) and 0.35 (15%) in CCSD(T). So ωB97M-V missed our pass mark (0.5 eV and 15%). On the 26 reactions by which the slabs' methods were checked, the mean absolute error was 0.72 eV (21% of the mean size) in ωB97M-V, 0.85 (25%) in ωB97M(2) and 0.32 (9.4%) in CCSD(T). On the 3 that burn ligands, the mean absolute error was 1.68 eV (2.7% of the mean size) in ωB97M-V, 1.68 (2.7%) in ωB97M(2) and 0.32 (2.1%) in CCSD(T) (on the 1 that gave a value). No scored case had Rh or Ir.", "enthalpy_at_25_°C_eV": {"CCSD(T)": -0.81, "ωB97M-V": -0.58, "ωB97M(2)": 0.89}}}, "doses": [{"dose": "Ru(acac)2(CO)2", "sum": "2 Ru(acac)2(CO)2(g) + 3 Si* → Ru2Si3(s) + 4 CO(g) + 14 H2(g) + 10 C2* + 8 O*", "steps": [{"step": "Ru(acac)2(CO)2(g) → Ru(acac)2(CO)2*", "times": "2", "rev-vdW-DF2": [-1.09, 0.0, 3.6, 3.6, 2.7], "r²SCAN+rVV10": [-1.26, 0.0, 3.6, 3.6, 3.6], "optB88-vdW": [-1.13, 0.0, 3.6, 3.6, 3.0], "RPBE": [1.85, 1.85, -25.3, -21.8, -19.3]}, {"step": "Ru(acac)2(CO)2* → Ru(acac)2(CO)* + CO*", "times": "2", "rev-vdW-DF2": [-1.33, 0.41, 9.3, 10.1, 10.6], "r²SCAN+rVV10": [-1.46, 0.31, 10.3, 11.0, 11.4], "optB88-vdW": [-1.29, 0.35, 9.9, 10.6, 11.1], "RPBE": [-1.51, 0.19, 11.6, 12.0, 12.3], "log10_prefactor": 13.7}, {"step": "Ru(acac)2(CO)* → Ru(acac)(CO)* + acac*", "times": "2", "rev-vdW-DF2": [-0.33, 0.38, 9.0, 9.6, 10.1], "r²SCAN+rVV10": [-0.29, 0.51, 7.6, 8.5, 9.1], "optB88-vdW": [-0.29, 0.32, 9.6, 10.1, 10.5], "RPBE": [-0.09, 0.47, 8.1, 8.8, 9.4], "log10_prefactor": 13.0}, {"step": "Ru(acac)(CO)* → Ru(acac)* + CO*", "times": "2", "rev-vdW-DF2": [0.49, 0.9, 4.2, 5.9, 7.0], "r²SCAN+rVV10": [0.55, 1.03, 2.8, 4.7, 6.1], "optB88-vdW": [0.45, 0.81, 5.1, 6.7, 7.7], "RPBE": [-0.34, 0.42, 9.2, 10.1, 10.6], "log10_prefactor": 13.7}, {"step": "Ru(acac)* → Ru(CH3C(O)CC(CH3)O)* + H*", "times": "2", "rev-vdW-DF2": [0.1, 0.99, 3.3, 4.8, 5.9], "r²SCAN+rVV10": [0.12, 1.11, 2.1, 3.8, 5.1], "optB88-vdW": [0.28, 1.03, 2.8, 4.4, 5.6], "RPBE": [0.83, 1.64, -3.6, -0.9, 1.1], "log10_prefactor": 13.5}, {"step": "Ru(CH3C(O)CC(CH3)O)* → Ru* + CH3C(O)CC(CH3)O*", "times": "2", "rev-vdW-DF2": [0.54, 5.3, 6.6, 7.5], "r²SCAN+rVV10": [0.51, 0.7, 4.9, 6.2, 7.1], "optB88-vdW": [0.28, 0.36, 8.4, 9.1, 9.6], "RPBE": [0.32, 0.63, 5.6, 6.8, 7.6], "log10_prefactor": 12.3}, {"step": "acac* → CH3C(O)CC(CH3)O* + H*", "times": "2", "rev-vdW-DF2": [-0.08, 0.59, 8.6, 9.5, 10.1], "r²SCAN+rVV10": [0.0, 0.64, 8.0, 9.0, 9.7], "optB88-vdW": [-0.17, 0.62, 8.2, 9.2, 9.9], "RPBE": [-0.27, 0.44, 10.2, 10.8, 11.3], "log10_prefactor": 14.7}, {"step": "CH3C(O)CC(CH3)O* → CH3CCC(CH3)O* + O*", "times": "4", "rev-vdW-DF2": [-0.03, 1.03, 2.1, 3.8, 5.1], "r²SCAN+rVV10": [-0.16, 0.92, 3.2, 4.8, 5.9], "optB88-vdW": [0.05, 1.18, 0.5, 2.5, 4.0], "RPBE": [0.46, 1.62, -4.2, -1.3, 0.7], "log10_prefactor": 12.9}, {"step": "CH3CCC(CH3)O* → CH3C(O)CCCH2* + H*", "times": "4", "rev-vdW-DF2": [0.38, 0.73, 6.2, 7.3, 8.1], "r²SCAN+rVV10": [0.28, 0.63, 7.2, 8.2, 8.9], "optB88-vdW": [0.54, 0.92, 4.2, 5.7, 6.8], "RPBE": [0.58, 0.93, 4.1, 5.6, 6.7], "log10_prefactor": 13.8}, {"step": "CH3C(O)CCCH2* → CH3CCCCH2* + O*", "times": "4", "rev-vdW-DF2": [0.41, 1.15, 1.4, 3.5, 4.9], "r²SCAN+rVV10": [0.35, 1.17, 1.2, 3.3, 4.8], "optB88-vdW": [0.39, 1.1, 2.0, 4.0, 5.4], "RPBE": [0.72, 0.8, 3.0, 4.5], "log10_prefactor": 13.6}, {"step": "CH3CCCCH2* → CH2CCCCH2* + H*", "times": "4", "rev-vdW-DF2": [0.32, 0.78, 5.7, 6.9, 7.8], "r²SCAN+rVV10": [0.28, 0.78, 5.7, 6.9, 7.8], "optB88-vdW": [0.38, 0.89, 4.5, 6.0, 7.0], "RPBE": [0.49, 0.94, 4.0, 5.5, 6.6], "log10_prefactor": 13.8}, {"step": "CH2CCCCH2* → CH2CC* + CH2C*", "times": "4", "rev-vdW-DF2": [-0.22, 0.8, 5.4, 6.8, 7.9], "r²SCAN+rVV10": [-0.19, 0.91, 4.2, 5.9, 7.0], "optB88-vdW": [-0.29, 0.74, 6.0, 7.4, 8.3], "RPBE": [-0.34, 0.67, 6.8, 8.0, 8.9], "log10_prefactor": 13.9}, {"step": "CH2CC* → CH2C* + C*", "times": "4", "rev-vdW-DF2": [0.08, 1.48, -3.0, -0.3, 1.6], "r²SCAN+rVV10": [-0.04, 1.4, -2.2, 0.3, 2.1], "optB88-vdW": [0.13, 1.59, -4.2, -1.3, 0.7], "RPBE": [0.53, 1.86, -7.1, -3.7, -1.3], "log10_prefactor": 12.6}, {"step": "CH2C* → CHC* + H*", "times": "8", "rev-vdW-DF2": [0.85, 1.44, -0.5, 2.0, 3.7], "r²SCAN+rVV10": [0.84, 1.44, -0.5, 2.0, 3.7], "optB88-vdW": [0.92, 1.54, -1.6, 1.1, 2.9], "RPBE": [0.91, 1.51, -1.3, 1.3, 3.2], "log10_prefactor": 14.6}, {"step": "CHC* → C2* + H*", "times": "8", "rev-vdW-DF2": [0.86, 1.57, -2.7, 0.1, 2.0], "r²SCAN+rVV10": [0.96, 1.71, -4.2, -1.2, 0.9], "optB88-vdW": [0.74, 1.4, -0.9, 1.5, 3.2], "RPBE": [0.86, 1.6, -3.0, -0.2, 1.7], "log10_prefactor": 13.8}, {"step": "CO* → CO(g)", "times": "4", "rev-vdW-DF2": [1.77, 1.77, -2.3, 0.8, 3.0], "r²SCAN+rVV10": [1.87, 1.87, -3.4, -0.1, 2.2], "optB88-vdW": [1.72, 1.72, -1.7, 1.3, 3.4], "RPBE": [1.4, 1.4, 1.7, 4.1, 5.7], "log10_prefactor": 16.4}, {"step": "2 C* → C2*", "times": "2", "note": "Its top isn't a converged saddle, but is held where a learned potential's was.", "rev-vdW-DF2": [-0.04, 0.5, 2.7, 4.3], "r²SCAN+rVV10": [0.17, 1.46, -2.1, 0.6, 2.5], "optB88-vdW": [-0.14, 1.2, 0.7, 2.9, 4.4], "RPBE": [-0.55, 1.02, 2.6, 4.4, 5.7], "log10_prefactor": 13.4}, {"step": "2 H* → H2*", "times": "14", "rev-vdW-DF2": [0.1, 0.2, 10.9, 11.2, 11.5], "r²SCAN+rVV10": [0.07, 0.17, 11.2, 11.5, 11.7], "optB88-vdW": [0.12, 0.24, 10.4, 10.8, 11.2], "RPBE": [0.05, 0.16, 11.3, 11.6, 11.8], "log10_prefactor": 12.9}, {"step": "H2* → H2(g)", "times": "14", "rev-vdW-DF2": [0.35, 0.35, 11.5, 12.1, 12.4], "r²SCAN+rVV10": [0.48, 0.48, 10.1, 10.9, 11.4], "optB88-vdW": [0.26, 0.26, 12.5, 12.8, 13.1], "RPBE": [0.13, 0.13, 13.0, 13.1, 13.1], "log10_prefactor": 15.1}, {"step": "Ru* → Ru(s)", "times": "2", "reaction_energy_eV": {"rev-vdW-DF2": -1.86, "r²SCAN+rVV10": -1.65, "optB88-vdW": -1.77, "RPBE": -1.63}}, {"step": "2/3 Ru(s) + Si* → 1/3 Ru2Si3(s)", "times": "3", "reaction_energy_eV": {"rev-vdW-DF2": -1.12, "r²SCAN+rVV10": -1.31, "optB88-vdW": -1.09, "RPBE": -1.26}}]}, {"dose": "SiH4", "sum": "3 SiH4(g) → 6 H2(g) + 3 Si*", "steps": [{"step": "SiH4(g) → SiH4*", "times": "3", "rev-vdW-DF2": [-1.57, 0.0, 5.2, 5.1, 5.1], "r²SCAN+rVV10": [-1.78, 0.0, 5.2, 5.1, 5.1], "optB88-vdW": [-1.37, 0.0, 5.2, 5.1, 5.1], "RPBE": [-0.94, 0.0, 5.2, 5.1, 5.1]}, {"step": "SiH4* → SiH3* + H*, with no saddle by assumption", "times": "3", "note": "Many starts of SiH4* fell apart as they relaxed on the learned potential PET-MAD, so the simulation lets it split and rejoin with no saddle, beside any path that has one. DFT didn't test that.", "reaction_energy_eV": {"rev-vdW-DF2": 0.0, "r²SCAN+rVV10": 0.05, "optB88-vdW": -0.03, "RPBE": 0.03}}, {"step": "SiH3* → SiH2* + H*", "times": "3", "rev-vdW-DF2": [0.3, 0.61, 7.8, 8.9, 9.6], "r²SCAN+rVV10": [0.36, 0.72, 6.7, 7.9, 8.8], "optB88-vdW": [0.3, 0.64, 7.5, 8.6, 9.4], "RPBE": [0.33, 0.67, 7.2, 8.4, 9.2], "log10_prefactor": 14.2}, {"step": "SiH2* → SiH* + H*", "times": "3", "rev-vdW-DF2": [0.11, 0.44, 9.3, 10.0, 10.5], "r²SCAN+rVV10": [0.06, 0.43, 9.4, 10.1, 10.6], "optB88-vdW": [0.2, 0.55, 8.2, 9.1, 9.7], "RPBE": [0.21, 0.57, 8.0, 9.0, 9.6], "log10_prefactor": 13.9}, {"step": "SiH* → Si* + H*", "times": "3", "rev-vdW-DF2": [0.17, 0.42, 9.6, 10.3, 10.8], "r²SCAN+rVV10": [0.28, 0.58, 8.0, 9.0, 9.7], "optB88-vdW": [0.19, 0.46, 9.2, 9.9, 10.5], "RPBE": [0.26, 0.51, 8.6, 9.5, 10.1], "log10_prefactor": 14.0}, {"step": "2 H* → H2*", "times": "6", "values": "as above"}, {"step": "H2* → H2(g)", "times": "6", "values": "as above"}]}, {"dose": "H2", "sum": "28 H2(g) + 10 C2* + 8 O* → 10 C2H4(g) + 8 H2O(g)", "steps": [{"step": "H2(g) → H2*", "times": "28", "rev-vdW-DF2": [-0.35, 0.0, 5.8, 5.7, 5.7], "r²SCAN+rVV10": [-0.48, 0.0, 5.8, 5.7, 5.7], "optB88-vdW": [-0.26, 0.0, 5.8, 5.7, 5.7], "RPBE": [-0.13, 0.0, 4.9, 4.8, 4.8]}, {"step": "H2* → 2 H*", "times": "28", "rev-vdW-DF2": [-0.1, 0.09, 12.7, 12.8, 12.8], "r²SCAN+rVV10": [-0.07, 0.09, 12.7, 12.8, 12.8], "optB88-vdW": [-0.12, 0.12, 12.4, 12.5, 12.6], "RPBE": [-0.05, 0.1, 12.6, 12.7, 12.8], "log10_prefactor": 13.6}, {"step": "C2* + H* → CHC*", "times": "10", "rev-vdW-DF2": [-0.86, 0.71, 5.2, 6.5, 7.4], "r²SCAN+rVV10": [-0.96, 0.75, 4.8, 6.1, 7.1], "optB88-vdW": [-0.74, 0.66, 5.7, 6.9, 7.7], "RPBE": [-0.86, 0.74, 4.8, 6.2, 7.1], "log10_prefactor": 12.7}, {"step": "CHC* + H* → CH2C*", "times": "10", "rev-vdW-DF2": [-0.85, 0.59, 6.3, 7.4, 8.2], "r²SCAN+rVV10": [-0.84, 0.6, 6.2, 7.3, 8.1], "optB88-vdW": [-0.92, 0.62, 5.9, 7.1, 7.9], "RPBE": [-0.91, 0.6, 6.2, 7.3, 8.1], "log10_prefactor": 12.6}, {"step": "CH2C* + H* → CH2CH*", "times": "10", "rev-vdW-DF2": [-0.04, 0.21, 10.4, 10.8, 11.1], "r²SCAN+rVV10": [-0.1, 0.21, 10.5, 10.9, 11.1], "optB88-vdW": [-0.03, 0.25, 10.0, 10.4, 10.8], "RPBE": [-0.08, 0.21, 10.4, 10.8, 11.1], "log10_prefactor": 12.7}, {"step": "CH2CH* + H* → C2H4*", "times": "10", "rev-vdW-DF2": [-0.3, 0.6, 6.5, 7.6, 8.5], "r²SCAN+rVV10": [-0.23, 0.73, 5.0, 6.5, 7.5], "optB88-vdW": [-0.39, 0.62, 6.3, 7.5, 8.3], "RPBE": [-0.57, 0.48, 7.8, 8.7, 9.4], "log10_prefactor": 12.9}, {"step": "C2H4* → C2H4(g)", "times": "10", "rev-vdW-DF2": [0.98, 0.98, 6.7, 8.3, 9.5], "r²SCAN+rVV10": [1.08, 1.08, 5.6, 7.4, 8.7], "optB88-vdW": [0.92, 0.92, 7.3, 8.8, 9.9], "RPBE": [0.29, 0.29, 13.0, 13.1, 13.1], "log10_prefactor": 17.0}, {"step": "H* + O* → OH*", "times": "16", "rev-vdW-DF2": [0.05, 1.22, 0.3, 2.6, 4.1], "r²SCAN+rVV10": [0.17, 1.32, -0.7, 1.7, 3.4], "optB88-vdW": [-0.07, 1.26, -0.1, 2.2, 3.8], "RPBE": [-0.31, 0.5, 2.7, 4.2], "log10_prefactor": 13.3}, {"step": "2 OH* → H2O* + O*", "times": "8", "rev-vdW-DF2": [0.14, 0.44, 7.5, 8.1, 8.6], "r²SCAN+rVV10": [-0.05, 0.35, 8.4, 8.9, 9.2], "optB88-vdW": [0.41, 0.69, 4.9, 6.0, 6.7], "RPBE": [0.48, 0.83, 3.3, 4.7, 5.7], "log10_prefactor": 12.0}, {"step": "H2O* → H2O(g)", "times": "8", "rev-vdW-DF2": [0.44, 0.44, 10.8, 11.4, 11.8], "r²SCAN+rVV10": [0.56, 0.56, 9.5, 10.3, 10.9], "optB88-vdW": [0.43, 0.43, 10.9, 11.5, 11.9], "RPBE": [0.06, 0.06, 13.0, 13.1, 13.1], "log10_prefactor": 15.3}]}]}, "competing_reactions": {"fastest_steps_of_each_reactant_and_ligand": {"Ru(acac)2(CO)2*": [{"step": "Ru(acac)2(CO)2* → Ru(acac)2(CO)2(g)", "rev-vdW-DF2": [1.09, 1.09, 10.6, 12.6, 13.1], "r²SCAN+rVV10": [1.26, 1.26, 8.7, 11.1, 12.6], "optB88-vdW": [1.13, 1.13, 10.2, 12.3, 13.1], "RPBE": [-1.85, 0.0, 13.0, 13.1, 13.1], "log10_prefactor": 22.2}, {"step": "Ru(acac)2(CO)2* → Ru(acac)2(CO)* + CO*", "values": "as above"}, {"step": "Ru(acac)2(CO)2* → Ru(acac)(CO)2* + acac*", "note": "Its top is the highest of several saddles.", "rev-vdW-DF2": [-1.58, 0.88, 5.0, 6.6, 7.7], "r²SCAN+rVV10": [-1.62, 0.71, 6.9, 8.1, 9.0], "optB88-vdW": [-1.49, 0.87, 5.1, 6.7, 7.8], "RPBE": [-1.36, 0.87, 5.2, 6.7, 7.8], "log10_prefactor": 14.4}], "SiH4*": [{"step": "SiH4* → SiH3* + H*, with no saddle by assumption", "values": "as above"}, {"step": "SiH4* → SiH3* + H*", "rev-vdW-DF2": [0.0, 0.35, 10.1, 10.7, 11.2], "r²SCAN+rVV10": [0.05, 0.44, 9.2, 9.9, 10.5], "optB88-vdW": [-0.03, 0.36, 10.1, 10.7, 11.2], "RPBE": [0.03, 0.41, 9.6, 10.3, 10.8], "log10_prefactor": 13.9}, {"step": "SiH4* → SiH4(g)", "rev-vdW-DF2": [1.57, 1.57, -0.4, 2.4, 4.4], "r²SCAN+rVV10": [1.78, 1.78, -2.7, 0.5, 2.8], "optB88-vdW": [1.37, 1.37, 1.7, 4.2, 5.9], "RPBE": [0.94, 0.94, 6.3, 7.9, 9.1], "log10_prefactor": 16.2}], "H2*": [{"step": "H2* → 2 H*", "values": "as above"}, {"step": "H2* → H2(g)", "values": "as above"}], "acac*": [{"step": "acac* → CH3C(O)CC(CH3)O* + H*", "values": "as above"}], "CO*": [{"step": "CO* → CO(g)", "values": "as above"}, {"step": "CO* → C* + O*", "rev-vdW-DF2": [0.97, 2.82, -17.4, -12.3, -8.6], "r²SCAN+rVV10": [0.8, 2.87, -17.9, -12.6, -9.0], "optB88-vdW": [0.95, 2.78, -16.9, -11.9, -8.3], "RPBE": [1.68, 3.33, -22.9, -16.8, -12.5], "log10_prefactor": 12.5}]}, "the_precursor_alone": {"about": "One dose and purge of the precursor on the clean face at 400 °C, in rev-vdW-DF2's simulation.", "gases_given_off_less_taken_up_per_nm2": {"H2(g)": 3.0, "CO(g)": 0.92, "Ru(acac)2(CO)2(g)": -0.44, "C2H2(g)": 0.033, "CH3CHO(g)": 0.03}, "left_on_each_nm2": {"C2*": 1.9, "O*": 1.7, "C*": 0.39}, "one_of_its_routes": "3 RuSi(s) + Ru(acac)2(CO)2(g) → Ru4Si3(s) + 2 CO(g) + 7 H2(g) + 5 C2* + 4 O*", "steps": [{"step": "Ru(acac)2(CO)2(g) → Ru(acac)2(CO)2*", "values": "as above"}, {"step": "Ru(acac)2(CO)2* → Ru(acac)2(CO)* + CO*", "values": "as above"}, {"step": "Ru(acac)2(CO)* → Ru(acac)(CO)* + acac*", "values": "as above"}, {"step": "Ru(acac)(CO)* → Ru(acac)* + CO*", "values": "as above"}, {"step": "Ru(acac)* → Ru(CH3C(O)CC(CH3)O)* + H*", "values": "as above"}, {"step": "Ru(CH3C(O)CC(CH3)O)* → Ru* + CH3C(O)CC(CH3)O*", "values": "as above"}, {"step": "acac* → CH3C(O)CC(CH3)O* + H*", "values": "as above"}, {"step": "CH3C(O)CC(CH3)O* → CH3CCC(CH3)O* + O*", "times": "2", "values": "as above"}, {"step": "CH3CCC(CH3)O* → CH3C(O)CCCH2* + H*", "times": "2", "values": "as above"}, {"step": "CH3C(O)CCCH2* → CH3CCCCH2* + O*", "times": "2", "values": "as above"}, {"step": "CH3CCCCH2* → CH2CCCCH2* + H*", "times": "2", "values": "as above"}, {"step": "CH2CCCCH2* → CH2CC* + CH2C*", "times": "2", "values": "as above"}, {"step": "CH2CC* → CH2C* + C*", "times": "2", "values": "as above"}, {"step": "CH2C* → CHC* + H*", "times": "4", "values": "as above"}, {"step": "CHC* → C2* + H*", "times": "4", "values": "as above"}, {"step": "CO* → CO(g)", "times": "2", "values": "as above"}, {"step": "2 C* → C2*", "values": "as above"}, {"step": "2 H* → H2*", "times": "7", "values": "as above"}, {"step": "H2* → H2(g)", "times": "7", "values": "as above"}, {"step": "Ru* → Ru(s)", "values": "as above"}, {"step": "4 RuSi(s) → Ru4Si3(s) + Si*", "times": "3/4", "reaction_energy_eV": {"rev-vdW-DF2": 1.35, "r²SCAN+rVV10": 1.62, "optB88-vdW": 1.16, "RPBE": 1.5}}, {"step": "4/3 Ru(s) + Si* → 1/3 Ru4Si3(s)", "times": "3/4", "reaction_energy_eV": {"rev-vdW-DF2": -1.29, "r²SCAN+rVV10": -1.57, "RPBE": -1.47}}]}, "by_thermodynamics": {"about": "Each reactant's most favourable overall reaction by itself or with the film, whatever its rate, among the calculated solids and this network's gases, by rev-vdW-DF2's free energy at 300 °C.", "Ru(acac)2(CO)2": {"reaction": "3 RuSi(s) + Ru(acac)2(CO)2(g) → 3 SiO2(s) + 4 Ru(s) + 17/2 C(s) + 7/2 CH4(g)", "electronic energy, and free energy at 200, 300 and 400 °C with each gas at 1 bar, in eV": {"rev-vdW-DF2": [-14.03, -14.71, -14.82, -14.9], "r²SCAN+rVV10": [-14.94, -15.63, -15.73, -15.82], "optB88-vdW": [-15.09, -15.77, -15.88, -15.97], "RPBE": [-11.25, -11.94, -12.04, -12.13]}, "agreement": "The functionals agree on the sign at 300 °C, where they differ by up to 3.84 eV, or 26% of its mean size."}, "SiH4": {"reaction": "2 RuSi(s) + SiH4(g) → Ru2Si3(s) + 2 H2(g)", "electronic energy, and free energy at 200, 300 and 400 °C with each gas at 1 bar, in eV": {"rev-vdW-DF2": [-0.82, -1.31, -1.4, -1.49], "r²SCAN+rVV10": [-0.67, -1.16, -1.25, -1.34], "optB88-vdW": [-0.82, -1.3, -1.39, -1.49], "RPBE": [-0.56, -1.05, -1.14, -1.23]}, "agreement": "The functionals agree on the sign at 300 °C, where they differ by up to 0.26 eV, or 20% of its mean size."}, "H2": "none"}, "decomposition_in_the_gas": {"method": "Single points in Gaussian bases in our DFT code, on PBE0-D3(BJ) structures, for the single steps that a search with the learned potential OrbMol-v2 found likeliest. Saddles have transition-state theory's rates, and bonds that break without one a ceiling, from rejoining at every collision. The rates are for 10 Pa of the vapour in 100 Pa of N2, and are forward ones alone, so less is lost where the products rejoin. Surfaces, chains and routes of several steps aren't counted, and can be far faster. Against 5 measured rates of silanes' and aluminium alkyls' eliminations at high pressure, the rates were off by a mean factor of 18.1 in ωB97M-V, 19.8 in PBE0-D3(BJ) and 86.0 in r²SCAN-D4. As free-energy barriers, in ωB97M-V, 8 differences between them of over 0.2 eV (0.68 on average) were 29% off, and 100% had the right sign. So ωB97M-V missed our pass mark (tenfold, with differences under 50% off and 85% right in sign). No transition metal's rate was checked, nor the slowing at low pressure. These rates aren't in the simulation.", "Ru(acac)2(CO)2": {"fastest_at_400_°C": "Ru(acac)2(CO)2 → Ru(acac)2(CO) + CO", "log10 of a ceiling on the calculated channels' forward rate per second at 200, 300 and 400 °C": {"ωB97M-V": [0.8, 3.8, 5.8], "PBE0-D3(BJ)": [-1.2, 2.2, 4.5], "r²SCAN-D4": [-3.8, 0.0, 2.6], "ωB97M(2)": [-1.1, 2.2, 4.6], "CCSD(T)": [-0.4, 2.8, 5.1]}}, "SiH4": {"fastest_at_400_°C": "SiH4 → SiH2 + H2", "doubts": ["This molecule is one of the check's. At 837 °C and high pressure, ωB97M-V's rate for single molecules is 7.4 times too slow."], "log10 of the calculated channels' forward rate per second at 200, 300 and 400 °C": {"ωB97M-V": [-13.9, -9.4, -6.3], "PBE0-D3(BJ)": [-14.8, -10.2, -6.9], "r²SCAN-D4": [-15.2, -10.5, -7.2], "ωB97M(2)": [-14.9, -10.2, -7.0], "CCSD(T)": [-14.4, -9.8, -6.7]}}, "H2": {"fastest_at_400_°C": "H2 → 2 H", "log10 of a ceiling on the calculated channels' forward rate per second at 200, 300 and 400 °C": {"ωB97M-V": [-39.8, -31.6, -25.8], "PBE0-D3(BJ)": [-38.0, -30.1, -24.5], "r²SCAN-D4": [-39.4, -31.3, -25.6], "ωB97M(2)": [-39.8, -31.6, -25.8], "CCSD(T)": [-40.2, -31.9, -26.1]}}}}, "simulated_growth": {"about": "Simulated every 25 °C. Growth is the metal's atoms a nm² in the last cycle, and counts from 0.15. It's unlimited, as in chemical vapour deposition, if it's over 30 or if a dose of the precursor by itself still deposits over a quarter as much after 200 to 1,900 s of it, on the shared steps, which lack any traps or routes that this cycle's add. That deposit may then still be changing, by tenfold or more. What one reactant deposits otherwise is named at about that share, and etching is a net loss of the metal. Such rates assume an endless supply of gas. Self-limited growth needn't be saturated, since the cycle may clear the residues that stop a reactant by itself. A window is where growth is self-limited, the metal's share of the deposit is within 9 at.% of the film's, the precursor doesn't go on depositing with its residues, and no foreign solid is named. One is named only if it's favoured at the end of every dose (in unlimited growth, of the precursor's), among the elements and the incomplete set of compounds, nearly all binary, that were calculated. The face also has to hold over one atom a nm² of each of its foreign elements, even if only in whole ligands, so a solid may be favoured within a window too. Of several, the one that gains most for each of its atoms is named, though another may be more stable. All four functionals put every checked deposition from a halide, a carbonyl or RuO4 too far uphill, by about half of its enthalpy's mean size, so a lack of growth, or etching, may be false even where they agree.", "doubt": "The precursor's carbon has no sink in the model's main runs, so any that stays shuts the face, and limits the growth by assumption. A lack of deposition by the precursor alone, or a window's upper end, is therefore no sign that it's stable. In the other limit, if its carbon can also become graphite with no barrier, which may be too easy, the precursor alone still stops up to 650 °C in rev-vdW-DF2. Other residues, or fragments that don't reach bare C, can still shut the face, so that is no sign of stability either. Near or below the simulated amounts of O*, DFT's layers rebuild the face or react, so their saturation is unsure, and a real face may go on reacting.", "rev-vdW-DF2": {"outcomes": {"50 to 250 °C": "no growth of RuSi, with solid SiO2 favoured", "275 to 375 °C": "self-limited growth, off the film's composition, with solid SiO2 favoured", "400 to 650 °C": "self-limited growth, off the film's composition"}, "°C": [100, 150, 200, 250, 300, 350, 400], "Ru in a cycle": [0, 0, 0.012, 0.12, 0.41, 0.47, 0.39], "Si in a cycle": [0, 0, 0.018, 0.18, 0.61, 0.7, 0.59], "Ru from the precursor alone, with no sink for its carbon": [0.0066, 0, 0, 0, 0, 0, 0], "Ru from the precursor alone, if its residues can form solids, and its carbon graphite, with no barrier": [0.0066, 0, 0, 0, 0.01, 0, 0], "still_changing_in_the_last_cycle": "150 °C", "earlier_cycles_that_did_grow_where_the_last_doesn't,_if_ten_or_more": {"250 °C": 10}, "C left in broken ligands by its first dose": [4.3, 7.6, 6.7, 8.3, 7.7, 5.7, 4.3], "at_250_°C_where_the_cycles_give_no_growth": {"left_on_each_nm2": {"Si*": 14, "O*": 11}, "most_limiting_step": "H* + O* → OH*, in the dose and purge of H2. Its barrier on the bare face is 1.22 eV. Made ten times faster both ways, it raises the growth a few cycles later from 0.12 to 0.41, the most of 34 tried that pile up no residue. Over the last 20 of 200 more cycles the mean growth is 0.41 with that haste, and 0.12 without."}}, "r²SCAN+rVV10": {"outcomes": {"50 to 275 °C": "no growth of RuSi, with solid SiO2 favoured", "300 to 450 °C": "self-limited growth, off the film's composition, with solid SiO2 favoured", "475 to 650 °C": "self-limited growth, off the film's composition"}, "°C": [100, 150, 200, 250, 300, 350, 400], "Ru in a cycle": [0.0055, 0, 0, 0.038, 0.22, 0.45, 0.5], "Si in a cycle": [0.0083, 0, 0, 0.057, 0.33, 0.68, 0.75], "Ru from the precursor alone, with no sink for its carbon": [0, 0, 0, 0, 0, 0, 0], "Ru from the precursor alone, if its residues can form solids, and its carbon graphite, with no barrier": [0, 0, 0, 0, 0.023, 0, 0], "C left in broken ligands by its first dose": [4.6, 5.6, 8.5, 9.0, 8.8, 7.6, 6.2], "at_275_°C_where_the_cycles_give_no_growth": {"left_on_each_nm2": {"Si*": 15, "O*": 11}, "most_limiting_step": "H* + O* → OH*, in the dose and purge of H2. Its barrier on the bare face is 1.32 eV. Made ten times faster both ways, it raises the growth a few cycles later from 0.1 to 0.3, the most of 33 tried that pile up no residue. Over the last 20 of 200 more cycles the mean growth is 0.3 with that haste, and 0.1 without."}}, "optB88-vdW": {"outcomes": {"50 to 375 °C": "no growth of RuSi, with solid SiO2 favoured", "400 to 475 °C": "self-limited growth, off the film's composition, with solid SiO2 favoured", "500 to 650 °C": "self-limited growth, off the film's composition"}, "°C": [100, 150, 200, 250, 300, 350, 400], "Ru in a cycle": [0.0087, 0, 0, 0, 0.014, 0.064, 0.17], "Si in a cycle": [0.013, 0, 0, 0, 0.021, 0.095, 0.25], "Ru from the precursor alone, with no sink for its carbon": [0, 0, 0, 0, 0, 0, 0], "Ru from the precursor alone, if its residues can form solids, and its carbon graphite, with no barrier": [0, 0, 0.0089, 0, 0.0069, 0.013, 0], "still_changing_in_the_last_cycle": "125 °C", "C left in broken ligands by its first dose": [7.2, 7.5, 8.2, 9.0, 9.0, 8.1, 6.5], "at_375_°C_where_the_cycles_give_no_growth": {"left_on_each_nm2": {"Si*": 14, "O*": 11}, "most_limiting_step": "2 OH* → H2O* + O*, in the dose and purge of H2. Its barrier on the bare face is 0.69 eV. Made ten times faster both ways, it raises the growth a few cycles later from 0.11 to 0.27, the most of 46 tried that pile up no residue. Over the last 20 of 200 more cycles the mean growth is 0.27 with that haste, and 0.11 without."}}, "RPBE": {"outcomes": {"50 to 650 °C": "no growth of RuSi"}, "°C": [100, 150, 200, 250, 300, 350, 400], "Ru in a cycle": [0, 0, 0, 0, 0, 0, 0], "Si in a cycle": [0, 0, 0, 0, 0, 0, 0], "Ru from the precursor alone, with no sink for its carbon": [0, 0, 0, 0, 0, 0, 0], "Ru from the precursor alone, if its residues can form solids, and its carbon graphite, with no barrier": [0, 0, 0, 0, 0, 0, 0], "C left in broken ligands by its first dose": [0, 0, 0, 0, 0, 0, 0], "at_400_°C_where_the_cycles_give_no_growth": {"left_on_each_nm2": {"Si*": 14}}}, "rev-vdW-DF2, if every adsorbate crowds every other": {"50 to 100 °C": "no growth of RuSi", "125 to 350 °C": "no growth of RuSi, with solid SiO2 favoured", "375 to 650 °C": "no growth of RuSi"}}, "one_simulated_cycle": {"about": "Cycle 12 of rev-vdW-DF2's simulation at 350 °C, on each nm². Only the largest amounts are given.", "doses": [{"dose": "Ru(acac)2(CO)2", "gases_given_off_less_taken_up": {"H2(g)": 3.0, "CO(g)": 0.93, "Ru(acac)2(CO)2(g)": -0.47, "CH3CHO(g)": 0.057, "C2H2(g)": 0.021}, "left_after_its_purge": {"Si*": 14, "O*": 3.8, "C2*": 1.9, "CHC*": 0.25, "C*": 0.15}, "change_in_solids": {"Ru2Si3(s)": 0.23}}, {"dose": "SiH4", "gases_given_off_less_taken_up": {"H2(g)": 1.5, "SiH4(g)": -0.7, "C2H2(g)": 0.0076, "CO(g)": 0.007}, "left_after_its_purge": {"Si*": 14, "O*": 3.8, "C2*": 2.0, "C*": 0.16, "CHC*": 0.1}, "change_in_solids": {}}, {"dose": "H2", "gases_given_off_less_taken_up": {"H2(g)": -6.2, "C2H4(g)": 2.2, "H2O(g)": 1.8, "CH4(g)": 0.045}, "left_after_its_purge": {"Si*": 14, "O*": 2.0}, "change_in_solids": {}}]}, "simulated_window_up_to_400_°C": {"rev-vdW-DF2": "none", "r²SCAN+rVV10": "none", "optB88-vdW": "none", "RPBE": "none", "agreement": "No functional has one.", "rev-vdW-DF2, if every adsorbate crowds every other": "none", "rev-vdW-DF2, if the steps whose tops weren't found have no barrier": "none", "self-limited growth, without the window's other conditions": {"rev-vdW-DF2": "275 to 400 °C", "r²SCAN+rVV10": "300 to 400 °C", "optB88-vdW": "400 °C", "RPBE": "none"}}}